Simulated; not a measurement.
{"formula": "AgPdAuF6", "space_group": "P4_2nm", "property": "Seebeck coefficient against doping and temperature", "of": {"carriers": "electrons"}, "method": {"name": "Boltzmann equation at a constant relaxation time, on r²SCAN's bands with spin–orbit coupling", "program": "The DFT code and BoltzTraP2 26.3.1", "known_error": "In our tests on 18 doped crystals with gaps under 1 eV in r²SCAN, it missed 76 measured coefficients by 24 μV/K in the median, and nine in ten by under 100. Our checks add no k-points between the lines that a note describes, so a value can occasionally be off by several times what they show, above all where many bands cross near an edge, as in a supercell."}, "notes": ["The undoped values hang on the gap, and the coefficient above all on the assumption that electrons and holes have the same relaxation time. At 300 K they hold only for a perfect crystal, since a real one's defects can outnumber so few carriers.", "Each mass is that of one parabolic band with as many electrons and the same conductivity or Seebeck coefficient. Those are of the electrons alone, and count the undoped crystal's own among them.", "While one sign of carrier conducts, the coefficient depends on how the relaxation time changes with energy, and not on its length. The second set of values has scattering in proportion to the density of states, which in doped crystals missed measurements by more, nearly always falling short, and sometimes had the wrong sign.", "The highest power factor is sought among the dopings of 10¹⁷ to 10²¹ per cm³ that give the coefficient the carriers' own sign, and leave the Fermi level within 0.5 eV of the gap.", "Doping only moves the Fermi level in the static crystal's bands, which is crude at 10²¹ per cm³. Phonon drag and polarons are left out, and whether the crystal can be so doped or so heated isn't calculated.", "The remaining notes are on the crystal's structure and ground state.", "r²SCAN puts Cu's and Ag's filled d levels too high, so such a compound's gap is typically 1 to 2 eV too narrow, and can close.", "With spin–orbit coupling a gap in r²SCAN is usually too narrow, so it needn't be nearer the real one than the gap without."], "caution": "Some of these results are doubtful; see the notes after them.", "structure": {"cell": {"a": 5.067, "c": 10.548}, "sites": [["Ag", "2a", 0, 0, 0], ["Pd", "2a", 0, 0, 0.3348], ["Au", "2a", 0, 0, 0.6713], ["F", "4c", 0.1831, 0.1831, 0.475], ["F", "4c", 0.1873, 0.1873, 0.1959], ["F", "4c", 0.2267, 0.2267, 0.8346]], "relaxed_in": "r²SCAN", "starting_structure": "a calculated one from the Alexandria database"}, "values": {"net_doping_per_cm3": [1e+18, 1e+19, 1e+20, 1e+21], "seebeck_coefficient_microvolt_per_K": {"300 K": [-599, -403, -220, -65], "600 K": [-357, -394, -298, -116], "900 K": [-267, -272, -285, -159]}, "seebeck_coefficient_with_scattering_by_density_of_states_microvolt_per_K": {"300 K": [-521, -326, -156, -57], "600 K": [-424, -397, -252, -82], "900 K": [-302, -299, -264, -108]}, "seebeck_coefficient_by_axis_microvolt_per_K": {"a": {"300 K": [-605, -409, -225, -65], "600 K": [-376, -405, -300, -117], "900 K": [-283, -287, -291, -160]}, "c": {"300 K": [-503, -306, null, null], "600 K": [null, null, null, null], "900 K": [null, null, null, null]}}, "conductivity_over_relaxation_time_1e18_per_ohm_m_s": {"300 K": [0.017, 0.17, 1.6, 16], "600 K": [0.19, 0.27, 1.6, 15], "900 K": [1.2, 1.3, 2.0, 12]}, "conductivity_over_relaxation_time_by_axis_1e18_per_ohm_m_s": {"a": {"300 K": [0.023, 0.23, 2.3, 24], "600 K": [0.27, 0.39, 2.3, 22], "900 K": [1.7, 1.8, 2.9, 18]}, "c": {"300 K": [0.003, 0.029, null, null], "600 K": [0.022, null, null, null], "900 K": [0.12, 0.12, null, null]}}, "undoped_seebeck_coefficient_microvolt_per_K": {"300 K": -542, "600 K": -349, "900 K": -267}, "undoped_seebeck_coefficient_with_scattering_by_density_of_states_microvolt_per_K": {"300 K": -772, "600 K": -427, "900 K": -303}, "undoped_seebeck_coefficient_by_axis_microvolt_per_K": {"a": {"300 K": -560, "600 K": -369, "900 K": -283}, "c": {"300 K": null, "600 K": null, "900 K": null}}, "undoped_conductivity_over_relaxation_time_1e18_per_ohm_m_s": {"300 K": 0.00083, "600 K": 0.18, "900 K": 1.2}, "undoped_conductivity_over_relaxation_time_by_axis_1e18_per_ohm_m_s": {"a": {"300 K": 0.0012, "600 K": 0.26, "900 K": 1.7}, "c": {"300 K": 0.00017, "600 K": 0.022, "900 K": 0.12}}, "undoped_carriers_of_each_sign_per_cm3": {"300 K": 4.1e+16, "600 K": 1e+19, "900 K": 7.8e+19}, "fermi_level_above_the_conduction_band_bottom_eV": {"300 K": [-0.11, -0.05, 0.02, 0.15], "600 K": [-0.16, -0.14, -0.04, 0.13], "900 K": [-0.14, -0.14, -0.09, 0.09]}, "conductivity_mass_in_electron_masses": {"300 K": [1.7, 1.7, 1.7, 1.7], "600 K": [1.8, 1.8, 1.8, 1.9], "900 K": [2.1, 2.1, 2.1, 2.3]}, "seebeck_mass_in_electron_masses": {"300 K": [2.3, 2.3, 2.5, 2.2], "600 K": [2.4, 2.4, 2.4, 2.2], "900 K": [2.3, 2.3, 2.3, 2.2]}, "highest_power_factor_over_relaxation_time_1e10_W_per_m_K2_s": {"300 K": 10, "600 K": 22, "900 K": 31}, "doping_at_that_power_factor_per_cm3": {"300 K": 4e+20, "600 K": 5e+20, "900 K": 9e+20}, "seebeck_coefficient_at_that_power_factor_microvolt_per_K": {"300 K": -131, "600 K": -162, "900 K": -168}, "gap_of_these_bands_eV": 0.46}, "ground_state": {"method": "r²SCAN", "program": "dft", "energy_above_hull_meV_per_atom": 100, "magnetic_order": "none"}, "notes_on_the_results": {"notes": ["The undoped crystal's own electrons and holes change the coefficient by 10 μV/K or more up to 10¹⁹ per cm³ at 600 K and up to 10²⁰ at 900 K, and the second set's often at heavier doping and lower temperature too. Those values hang on the gap, and on giving electrons and holes the same relaxation time. r²SCAN usually makes a gap too narrow.", "The bands have a gap of 0.46 eV, against a gap of 0.57 eV without spin–orbit coupling.", "Within 0.3 eV of their bottom, the conduction bands have minima at A (one valley) and at M (one valley, in one spin–orbit branch, 0.06 eV higher). Valleys with a barrier of under 15 meV between them count as one. Where the coupling parts the spins, a valley that is named for a point may lie beside it. Where two bands cross, the interpolation can make the crossing look like a valley.", "The sums count the calculated bands' states within 1.2 eV of the band edges, with BoltzTraP2's limit on the Fermi function's argument (fd._FD_XMAX) set to 60. For the second set, our script finds the mean squared velocity at each energy in bins of 0.005 meV, on up to eight randomly shifted k-meshes.", "BoltzTraP2 interpolated the bands from 423 k-points that symmetry leaves distinct, and misses further points near the edges by about 1 meV. The crystal's lattice planes lie up to 10.5 Å apart, so each k-point near a band edge was put on a line of 16 across the zone, at right angles to those planes. As a check, the sums were repeated with lines of half as many, and with a Fourier series that is smoother from one line to the next, each time with other random shifts. That changes the given tables of Seebeck coefficients and conductivities by 5% or less, with a coefficient's size taken as at least 86 μV/K and at most 500. Any that it changes by over 5%, or doesn't give, is null, as is an axis's coefficient wherever its conductivity is. So is any mass or power factor that rests on one, or itself changes by over 10%, or whose best doping isn't settled.", "The values without an axis are for grains of all orientations side by side. It can conduct under 5% as well along c as it does at best, so the coefficient there is of little use, and a few carriers of the other sign can set it."]}, "run_times": {"this_property": ["r²SCAN+SOC single point with band energies, 3 runs (18 atoms, 64 k-points): from 35 s (bands at 15 k-points) to 3.8 min (bands at 95 k-points) on 16 vCPUs (Intel Xeon), summing to 5.0 min.", "r²SCAN+SOC single point with band energies, 2 runs (18 atoms, 64 k-points): 2.6 min (bands at 164 k-points) and 3.4 min (bands at 165 k-points) on 16 vCPUs (Intel Xeon).", "BoltzTraP2, band interpolation and Boltzmann transport, 3 runs (18 atoms, 28 bands): from 32 s (232 irreducible k-points) to 40 s (423 irreducible k-points) on 4 vCPUs (AMD EPYC), summing to 1.8 min.", "BoltzTraP2, band interpolation and search for valleys (18 atoms, 28 bands, 100 irreducible k-points): 3 s on 4 vCPUs (AMD EPYC).", "Together these used 3.1 vCPU-hours."]}}